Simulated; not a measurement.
{"formula": "Pd4Zn3In", "space_group": "R-3m", "property": "optical response and colour of a metal", "method": {"name": "r²SCAN", "program": "dft", "known_error": "In our tests on 21 metals, its reflectance near 633 nm missed the measured one by 4 percentage points in the median, but by 19 to 28 in copper, TiN and AuAl₂, and in an earlier test by 38 in VN."}, "notes": ["The spectrum is that of independent particles, without local fields or spin–orbit coupling. The free electrons' damping isn't calculated, but taken as 0.1 eV. The transitions between bands are smeared by 0.1 eV, and their lifetimes, which would smooth peaks and dips, are left out.", "A reflectance is a flat surface's at normal incidence, and the colour is that of its mirror reflection in daylight. They and ε are means over polarisations. The film is free-standing and has that mean ε, and the sunlight is AM1.5G. The sphere is far smaller than the wavelength, and a value for a range is a mean over photon energy.", "The lowest plasmon is taken as the first energy at which ε₁ rises through zero with an ε₂ under 2, or under 5 if that zero is sharp. The strongest peak of energy loss can lie far higher. Over 8 eV ε₁ often grazes zero, so the plasmon can be many eV wide, and another zero could have counted. Its energy hasn't been tested against measurement."], "values": {"unscreened_plasma_energy_of_free_electrons_eV": 7.16, "least_unscreened_plasma_energy_over_polarisations_eV": 7.06, "polarisation_of_plasmon_and_onset": "none, as they are those of the mean ε", "lowest_plasmon_eV": 11.68, "interband_onset_eV": null, "reflectance_percent": {"450 nm": 46, "550 nm": 52, "633 nm": 69, "650 nm": 72}, "permittivity_at_633_nm": {"ε1": -8.0, "ε2": 5.9}, "interband_ε2": {"0.5 eV": 53, "0.75 eV": 18, "1 eV": 9.3, "1.25 eV": 6.2, "1.5 eV": 4.6, "2 eV": 5.3, "3 eV": 5.9, "5 eV": 6.3}, "plasmonic_quality_−ε1/ε2_at_633_nm": 1.4, "colour_CIELAB": {"L*": 79, "a*": 9, "b*": 10, "C*": 14}, "sunlight_absorbed_by_an_opaque_piece_percent": 27, "daylight_through_a_10_nm_film_percent": 50, "width_of_hyperbolic_range_eV": 0.0, "absorption_of_a_small_sphere_in_water_um2_per_um3": {"400 to 700 nm": 35, "700 to 1350 nm": 2.7}, "mean_interband_ε2_from_800_to_2500_nm": 14}, "structure": {"cell": {"a": 4.361, "c": 21.67}, "sites": [["Pd", "6c", 0, 0, 0.1191], ["Pd", "6c", 0, 0, 0.3725], ["Zn", "3a", 0, 0, 0], ["Zn", "6c", 0, 0, 0.2518], ["In", "3b", 0, 0, 0.5]], "relaxed_in": "r²SCAN", "starting_structure": "a calculated one from the Alexandria database"}, "ground_state": {"method": "r²SCAN", "program": "dft", "energy_above_hull_meV_per_atom": 32, "magnetic_order": "none"}, "notes_on_the_results": {"notes": ["The free electrons' plasma energy is 7.16 eV (7.2 across c and 7.1 along c). The mean ε₁ first rises through zero at 3.26 eV, but with an ε₂ of 6.1 that is too damped to count as a plasmon. The lowest zero that is sharp, or has little loss, is the plasmon at 11.68 eV.", "Up to 8 eV, the mean ε₂ of the transitions between bands has local peaks of 7.4 at 2.6 eV and 7.8 at 4.6 eV. It is already over 1 at 0.3 eV, the lowest energy that is looked at, so no onset is given. A clear window, in which it stays under 1 just above the plasmon, is looked for only where the plasmon lies under 5 eV.", "The absorption of a small sphere of it in water has no strong, clear peak between 0.5 and 5 eV. The sphere's plasmon needs ε₁ near −3.5 and a small ε₂.", "From 4.62 eV to 4.88 eV, ε₁ is negative for one polarisation and positive for another, and that is the widest of several such stretches. But to count as hyperbolic it has to be larger in size than ε₂ in both, and no such range is 0.05 eV wide. Within that stretch it comes nearest at 4.68 eV, where ε is 0.45 + 7.4i across c and −0.51 + 7.4i along c."]}, "run_times": {"this_property": ["r²SCAN single point with independent-particle optics (8 atoms, 500 k-points, 120 bands, k·p interpolation between the k-points): 93 s on 4 vCPUs (AMD EPYC)."]}}